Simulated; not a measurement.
{"subject": "A step of wet etching: the Sn–O bond of Sn(OH)F₂–OSn(OH)₃, attacked in water by F⁻, with 3 further water molecules", "context": "The cluster is a free molecule that stands for one site of SnO₂, with no lattice to hold it. A metal starts with at most four neighbours here, fewer than it has in many solids, and so may react far more easily than its film. Its levels include its uptake of water, which is taken to be fast, so they aren't like for like with a nonmetal's. It can take up only the case's own few waters, which it shares with any second metal, so it may still have too few. The etchant is met in ammonium fluoride and buffered HF. Clusters and etchants are crossed systematically, so this needn't be a workable etch, and one step's rate isn't a film's etch rate.", "cluster_smiles": "[OH][Sn]([OH])([OH])[O:2][Sn:1]([OH])([F])[F]", "etchant_smiles": "[F-:3]", "numbered_atoms": "1 is the centre, 2 leaves it, and 3 or an atom like it attacks. Protons on N, O, S and halogens are free to move, so the names are of the starting forms.", "total_charge": -1, "method": {"search": "A learned potential (OrbMol-v2), with a correction for the solvent that we fitted to DFT, searched at random for the complexes, intermediates and saddles, with protons passing directly or by way of the other molecules. It kept only paths on which the named etchant breaks the named bond, though a water may bind the centre too, and which leave the cluster's other bonds whole. So an attack by another of the molecules, on another bond or on a capping group may be faster. It also left out structures with a further bridge to a metal, which can be much lower. Most of that search ran on a quicker network that we taught to copy the potential, which then refined the lowest. A second search tried more of the waters on each metal, and other ways of sharing them and their protons, at the minima and saddles of the likelier paths, and a third did so again at those that then seemed to decide the barrier. DFT converged those that seemed clearly lower, and ωB97M-V chose among them. B3LYP-D4 binds each of a metal's ligands about 10 kJ/mol more weakly than ωB97M-V. That, and its liking for H₃O⁺, were then allowed for in choosing those forms, the paths and the side wells. All structures are closed shells, so no path by way of radicals, or of the solid's own electrons and holes, was searched.", "structures_and_vibrations": "B3LYP-D4 in PySCF, in a C-PCM continuum of water with SMD's radii (but at least 2 Å for metals), then converged the lowest candidates, followed each saddle downhill to both its ends by relaxations in short steps, and gave the vibrations, by differences of its forces. Its basis is def2-SVP on H to F, and def2-TZVP on heavier atoms without the main groups' f functions, with diffuse functions on N, chalcogens and halogens. Every structure, vibration and energy here is from DFT or beyond. ", "energies": "Final energies are single points by PySCF, in the def2-TZVPD basis with density fitting, in SMD's continuum of water at 25 °C, with SMD18's radii for Br and I and at least 2 Å for each metal. Elements past Kr have def2's scalar-relativistic core potentials, and there is no other relativity, no spin–orbit coupling and no counterpoise correction. The second continuum is C-PCM, with 1.2 times the van der Waals radii (1.32 Å for H, and at least 2.4 Å for metals) and no surface tensions. The values in a vacuum are on the same structures. There most ions with two or more negative charges don't bind their last electrons, which only the basis holds in. CCSD(T) is a composite estimate of its basis limit in a vacuum, with ωB97M-V's solvation energy added: Hartree–Fock in quadruple zeta, MP2's correlation extrapolated from triple and quadruple zeta (both by PySCF), and Psi4's DLPNO-CCSD(T) less its local MP2 in triple zeta, with its normal cut-offs, but for a tight one on pairs and looser ones on triples. The bases are jun-cc-pV(n+d)Z for H, B to F and Al to Cl, cc-pwCVnZ for the d block, and aug-cc-pwCVnZ less its highest diffuse shell for the heavier p block, with core potentials from Cu on. The d block's outer cores and the heavier p block's d shells are correlated, and other cores are frozen. On 14 small reactions of ours, the local approximation was 0.014 eV (0.6% of their mean size) from canonical CCSD(T) on average, and at most 0.04 eV (3%), and bound every complex a little too weakly.", "charges_and_bond_orders": "Charges, Wiberg's bond orders (both in intrinsic atomic orbitals) and frontier levels are ωB97M-V's in SMD. Atoms are numbered by their lines in that point's own structure, and angles are in degrees.", "free_energies": "A free energy adds to each method's energy the zero-point and thermal terms of a rigid rotor and harmonic oscillator, with Grimme's free-rotor entropy for soft modes, at 1 mol/L. Each state is the lowest arrangement that was found for it, with no symmetry number or entropy of conformers, so values are for one bond. Changes of conformer and of hydrogen bonds, the moves of protons away from an intermediate's centre or within the reactants' and products' complexes, and a metal's uptake of water are all taken to be fast.", "barriers_and_rates": "The barrier is the largest rise in free energy along the path, from the separate reactants, their complex, or any intermediate that is reached before that rise's top. B3LYP-D4, with estimated thermal terms, judges which minima off the path are so reached. But where such a minimum seemed deep enough to raise the barrier, and its way in lay within about 30 kJ/mol of that top, ωB97M-V at 25 °C settles it for all methods. Every method's barrier is along the path that is lowest by ωB97M-V, which needn't be its own lowest. Rates are Eyring's, with no tunnelling or recrossing. The continuum is that of pure water at 25 °C at every temperature, which is a rough stand-in for a hot or concentrated bath, and its own entropy is counted in the energy. Bringing molecules together costs a gas's entropy here, so a barrier from the separate reactants probably grows too fast with temperature, by roughly 15 kJ/mol in 100 K, and these rates give no reliable activation energy."}, "known_errors": "These calculations missed their check against measurements, in every method. On 31 measured rates of molecules in water, ωB97M-V's barriers are 13 kJ/mol (17%) off on average, which is over a hundredfold in rate. It orders 49 of 53 clearly different pairs of molecules' rates rightly, but its differences are about as far off as the measured ones are large. Against 19 etch rates of Si, Ge and their compounds, each taken as one site's barrier, it's 27 kJ/mol (30%) off, and orders only 16 of 21 clear pairs rightly, so it doesn't predict selectivities. Its 22 activation energies are 30 kJ/mol (51%) too low on average. No molecule tested an oxidation, fluoride's attack on Si, or any bond of Si or Ge but Si–O, and nothing tested HfO₂, ZrO₂, a low-k film or any III–V compound but AlN. For metals, ωB97M-V's barriers are 15 kJ/mol (29%) too low on average for eight exchanges on dissolved Al and Ga. Against nine etch rates of metals' oxides they are 44 (54%) too low, and order only 8 of 14 clear pairs rightly. In our own tests, three new searches in place of the one, with an earlier and less thorough way of following them up, moved 102 barriers by 4 kJ/mol (6%) on average, 13 of them by over 10, and by at most 26. Converging and vibrating the structures again in a triple-zeta basis on every atom moved 21 smaller cases' barriers by 1.2 kJ/mol (1.4%) on average, and by at most 4. The forces leave out the grid's response. Adding it, on a finer grid, moved 34 structures' free energies by 0.3 kJ/mol on average (0.4% of a typical barrier), and by at most 3.", "separate_reactants": {"about": "The zero of every level is the cluster alone at 1 mol/L, and the etchant together with its waters at 1 mol/L, each in the continuum. Its metal has taken up no more water there, so the other levels include any that it then binds.", "cluster": {"centre": "Sn6", "centre's_charge": 2.15, "centre's_neighbours": [{"atoms": "Sn6–O5", "group": "O(Sn), which leaves", "length_ang": 1.95, "bond_order": 0.75, "charge": -1.01, "hydrogen_bonds_accepted": 0}, {"atoms": "Sn6–O7", "group": "OH", "length_ang": 1.96, "bond_order": 0.76, "charge": -0.9, "hydrogen_bonds_accepted": 0, "angle_from_the_leaving_atom": 114}, {"atoms": "Sn6–F8", "group": "F", "length_ang": 1.946, "bond_order": 0.57, "charge": -0.62, "hydrogen_bonds_accepted": 0, "angle_from_the_leaving_atom": 110}, {"atoms": "Sn6–F9", "group": "F", "length_ang": 1.945, "bond_order": 0.58, "charge": -0.62, "hydrogen_bonds_accepted": 0, "angle_from_the_leaving_atom": 110}], "highest_filled_eV": -11.677, "lowest_empty_eV": -0.953}, "etchant_with_its_waters": {"molecules": "F⁻ + 3 H₂O", "highest_filled_eV": -11.043, "imaginary_modes_counted_as_real_per_cm": ["44i"]}}, "mechanism": "binding first: the metal takes a new group, beside its waters or in place of one, and the bond breaks afterwards", "lowest_path_found": [{"point": "the reactants' complex", "molecules": "Sn₂H₁₀O₈F₂ + F⁻", "free_energy_at_25_C_kJ_per_mol": {"ωB97M-V": -129.4, "PBE0-D3(BJ)": -116.2, "r²SCAN-D4": -142.9, "LC-ωPBE-D3(BJ)": -124.8, "ωB97M-V in C-PCM": -159.2}, "energy_without_thermal_terms_by_ωB97M-V_kJ_per_mol": -212.8, "centre": "Sn6", "centre's_charge": 2.05, "centre's_neighbours": [{"atoms": "Sn6–O5", "group": "OH(Sn), which leaves", "length_ang": 2.095, "bond_order": 0.44, "charge": -0.86, "hydrogen_bonds_accepted": 0}, {"atoms": "Sn6–O7", "group": "OH₂", "length_ang": 2.15, "bond_order": 0.4, "charge": -0.75, "hydrogen_bonds_accepted": 0, "angle_from_the_leaving_atom": 87}, {"atoms": "Sn6–F8", "group": "F", "length_ang": 2.0, "bond_order": 0.48, "charge": -0.68, "hydrogen_bonds_accepted": 0, "angle_from_the_leaving_atom": 91}, {"atoms": "Sn6–F9", "group": "F", "length_ang": 2.0, "bond_order": 0.48, "charge": -0.67, "hydrogen_bonds_accepted": 0, "angle_from_the_leaving_atom": 173}, {"atoms": "Sn6–O11", "group": "OH₂", "length_ang": 2.163, "bond_order": 0.38, "charge": -0.76, "hydrogen_bonds_accepted": 0, "angle_from_the_leaving_atom": 88}, {"atoms": "Sn6–O12", "group": "OH", "length_ang": 2.007, "bond_order": 0.64, "charge": -0.95, "hydrogen_bonds_accepted": 0, "angle_from_the_leaving_atom": 90}]}, {"point": "saddle 1", "what": "Between the two ends of its descents, Sn6–F10 forms and H18 moves from F10 to O11.", "unstable_mode_per_cm": "22i", "that_mode_mostly_changes": ["Sn6–F10"], "free_energy_at_25_C_kJ_per_mol": {"ωB97M-V": -102.1, "PBE0-D3(BJ)": -83.9, "r²SCAN-D4": -110.5, "LC-ωPBE-D3(BJ)": -95.0, "ωB97M-V in C-PCM": -126.5}, "energy_without_thermal_terms_by_ωB97M-V_kJ_per_mol": -182.1, "centre": "Sn6", "centre's_charge": 2.07, "centre's_neighbours": [{"atoms": "Sn6–O5", "group": "OH(Sn), which leaves", "length_ang": 2.098, "bond_order": 0.44, "charge": -0.86, "hydrogen_bonds_accepted": 0}, {"atoms": "Sn6–O7", "group": "OH", "length_ang": 2.003, "bond_order": 0.62, "charge": -0.87, "hydrogen_bonds_accepted": 1, "angle_from_the_leaving_atom": 87}, {"atoms": "Sn6–F8", "group": "F", "length_ang": 2.004, "bond_order": 0.48, "charge": -0.67, "hydrogen_bonds_accepted": 0, "angle_from_the_leaving_atom": 178}, {"atoms": "Sn6–F9", "group": "F", "length_ang": 1.976, "bond_order": 0.52, "charge": -0.65, "hydrogen_bonds_accepted": 0, "angle_from_the_leaving_atom": 89}, {"atoms": "Sn6–F10", "group": "FH", "length_ang": 3.424, "bond_order": 0, "charge": -0.6, "hydrogen_bonds_accepted": 0, "angle_from_the_leaving_atom": 91}, {"atoms": "Sn6–O12", "group": "OH", "length_ang": 1.982, "bond_order": 0.69, "charge": -0.92, "hydrogen_bonds_accepted": 0, "angle_from_the_leaving_atom": 93}], "other_changing_bonds": [{"atoms": "F10–H18", "length_ang": 1.029, "bond_order": 0.53}, {"atoms": "O11–H18", "length_ang": 1.37, "bond_order": 0.29}]}, {"point": "intermediate 1", "what": "an intermediate with the bond whole, and a new group other than water on the metal", "molecules": "Sn₂H₁₀O₈F₃⁻", "free_energy_at_25_C_kJ_per_mol": {"ωB97M-V": -177.7, "PBE0-D3(BJ)": -154.7, "r²SCAN-D4": -188.7, "LC-ωPBE-D3(BJ)": -169.7, "ωB97M-V in C-PCM": -205.8}, "energy_without_thermal_terms_by_ωB97M-V_kJ_per_mol": -262.7, "centre": "Sn6", "centre's_charge": 2.06, "centre's_neighbours": [{"atoms": "Sn6–O5", "group": "OH(Sn), which leaves", "length_ang": 2.138, "bond_order": 0.39, "charge": -0.86, "hydrogen_bonds_accepted": 0}, {"atoms": "Sn6–O7", "group": "OH", "length_ang": 2.055, "bond_order": 0.52, "charge": -0.89, "hydrogen_bonds_accepted": 1, "angle_from_the_leaving_atom": 88}, {"atoms": "Sn6–F8", "group": "F", "length_ang": 2.012, "bond_order": 0.46, "charge": -0.68, "hydrogen_bonds_accepted": 0, "angle_from_the_leaving_atom": 88}, {"atoms": "Sn6–F9", "group": "F", "length_ang": 2.012, "bond_order": 0.47, "charge": -0.69, "hydrogen_bonds_accepted": 0, "angle_from_the_leaving_atom": 177}, {"atoms": "Sn6–F10", "group": "F", "length_ang": 2.012, "bond_order": 0.46, "charge": -0.68, "hydrogen_bonds_accepted": 0, "angle_from_the_leaving_atom": 88}, {"atoms": "Sn6–O11", "group": "OH", "length_ang": 2.055, "bond_order": 0.52, "charge": -0.89, "hydrogen_bonds_accepted": 1, "angle_from_the_leaving_atom": 89}]}, {"point": "saddle 2", "what": "Between the two ends of its descents, Sn6–O5 breaks.", "unstable_mode_per_cm": "43i", "that_mode_mostly_changes": ["O5–Sn6"], "free_energy_at_25_C_kJ_per_mol": {"ωB97M-V": -109.2, "PBE0-D3(BJ)": -89.7, "r²SCAN-D4": -117.6, "LC-ωPBE-D3(BJ)": -98.6, "ωB97M-V in C-PCM": -134.3}, "energy_without_thermal_terms_by_ωB97M-V_kJ_per_mol": -194.6, "centre": "Sn6", "centre's_charge": 2.09, "centre's_neighbours": [{"atoms": "Sn6–O5", "group": "OH(Sn), which leaves", "length_ang": 3.3, "bond_order": 0.03, "charge": -0.9, "hydrogen_bonds_accepted": 1}, {"atoms": "Sn6–O7", "group": "OH", "length_ang": 1.975, "bond_order": 0.71, "charge": -0.95, "hydrogen_bonds_accepted": 0, "angle_from_the_leaving_atom": 54}, {"atoms": "Sn6–F8", "group": "F", "length_ang": 2.011, "bond_order": 0.47, "charge": -0.68, "hydrogen_bonds_accepted": 0, "angle_from_the_leaving_atom": 106}, {"atoms": "Sn6–F9", "group": "F", "length_ang": 2.046, "bond_order": 0.41, "charge": -0.64, "hydrogen_bonds_accepted": 1, "angle_from_the_leaving_atom": 80}, {"atoms": "Sn6–F10", "group": "F", "length_ang": 1.971, "bond_order": 0.53, "charge": -0.65, "hydrogen_bonds_accepted": 0, "angle_from_the_leaving_atom": 160}, {"atoms": "Sn6–O11", "group": "OH", "length_ang": 2.002, "bond_order": 0.62, "charge": -0.87, "hydrogen_bonds_accepted": 1, "angle_from_the_leaving_atom": 76}]}, {"point": "the products' complex", "molecules": "SnH₄O₃F₃⁻ + SnH₆O₅", "free_energy_at_25_C_kJ_per_mol": {"ωB97M-V": -134.4, "PBE0-D3(BJ)": -118.2, "r²SCAN-D4": -146.2, "LC-ωPBE-D3(BJ)": -127.3, "ωB97M-V in C-PCM": -157.3}, "energy_without_thermal_terms_by_ωB97M-V_kJ_per_mol": -220.3, "centre": "Sn6", "centre's_charge": 2.05, "centre's_neighbours": [{"atoms": "Sn6–O5", "group": "OH(Sn), which leaves", "length_ang": 4.113, "bond_order": 0, "charge": -0.91, "hydrogen_bonds_accepted": 1}, {"atoms": "Sn6–O7", "group": "OH", "length_ang": 2.062, "bond_order": 0.5, "charge": -0.88, "hydrogen_bonds_accepted": 1}, {"atoms": "Sn6–F8", "group": "F", "length_ang": 2.013, "bond_order": 0.46, "charge": -0.69, "hydrogen_bonds_accepted": 0}, {"atoms": "Sn6–F9", "group": "F", "length_ang": 2.015, "bond_order": 0.46, "charge": -0.69, "hydrogen_bonds_accepted": 0}, {"atoms": "Sn6–F10", "group": "F", "length_ang": 2.017, "bond_order": 0.45, "charge": -0.69, "hydrogen_bonds_accepted": 0}, {"atoms": "Sn6–O11", "group": "OH₂", "length_ang": 2.209, "bond_order": 0.32, "charge": -0.73, "hydrogen_bonds_accepted": 0}, {"atoms": "Sn6–O12", "group": "OH", "length_ang": 2.005, "bond_order": 0.62, "charge": -0.98, "hydrogen_bonds_accepted": 0}], "imaginary_modes_counted_as_real_per_cm": ["22i"]}], "barrier": {"at_25_C_kJ_per_mol": {"ωB97M-V": 68.5, "PBE0-D3(BJ)": 65.0, "r²SCAN-D4": 71.0, "LC-ωPBE-D3(BJ)": 71.1, "ωB97M-V in C-PCM": 71.6}, "range_over_the_methods_kJ_per_mol": 6.6, "that_range_as_percent_of_ωB97M-V's_barrier": 10, "by_ωB97M-V_it_runs": "from intermediate 1 to saddle 2", "its_parts_by_ωB97M-V_kJ_per_mol": {"energy_in_a_vacuum": 29.4, "the_continuum": 38.7, "zero_point_energy": -0.1, "thermal_enthalpy": -0.8, "minus_T_times_entropy": 1.3}, "the_same_rise_by_the_structures'_B3LYP-D4_kJ_per_mol": 69.9}, "rates": [{"celsius": 25, "barrier_by_ωB97M-V_kJ_per_mol": 68.5, "log10_of_the_rate_per_second_with_1_mol_per_L_of_etchant": {"ωB97M-V": 0.8, "PBE0-D3(BJ)": 1.4, "r²SCAN-D4": 0.3, "LC-ωPBE-D3(BJ)": 0.3, "ωB97M-V in C-PCM": 0.3}}, {"celsius": 80, "barrier_by_ωB97M-V_kJ_per_mol": 68.9, "log10_of_the_rate_per_second_with_1_mol_per_L_of_etchant": {"ωB97M-V": 2.7, "PBE0-D3(BJ)": 3.2, "r²SCAN-D4": 2.3, "LC-ωPBE-D3(BJ)": 2.3, "ωB97M-V in C-PCM": 2.2}}], "another_path": {"mechanism": "binding first: the metal takes a new group, beside its waters or in place of one, and the bond breaks afterwards", "points": ["the reactants' complex", {"point": "saddle 3", "what": "Between the two ends of its descents, Sn6–F10 forms and H16 moves from F10 to O4.", "unstable_mode_per_cm": "100i", "that_mode_mostly_changes": ["Sn6–F10"], "free_energy_at_25_C_kJ_per_mol": {"ωB97M-V": -91.4, "PBE0-D3(BJ)": -71.8, "r²SCAN-D4": -102.8, "LC-ωPBE-D3(BJ)": -81.8, "ωB97M-V in C-PCM": -112.7}, "energy_without_thermal_terms_by_ωB97M-V_kJ_per_mol": -168.3, "centre": "Sn6", "centre's_charge": 2.0, "centre's_neighbours": [{"atoms": "Sn6–O5", "group": "O(Sn), which leaves", "length_ang": 1.971, "bond_order": 0.69, "charge": -1.05, "hydrogen_bonds_accepted": 0}, {"atoms": "Sn6–O7", "group": "OH", "length_ang": 2.004, "bond_order": 0.64, "charge": -0.95, "hydrogen_bonds_accepted": 0, "angle_from_the_leaving_atom": 111}, {"atoms": "Sn6–F8", "group": "F", "length_ang": 2.034, "bond_order": 0.44, "charge": -0.7, "hydrogen_bonds_accepted": 0, "angle_from_the_leaving_atom": 90}, {"atoms": "Sn6–F9", "group": "F", "length_ang": 2.093, "bond_order": 0.36, "charge": -0.65, "hydrogen_bonds_accepted": 1, "angle_from_the_leaving_atom": 90}, {"atoms": "Sn6–F10", "group": "F", "length_ang": 2.932, "bond_order": 0.07, "charge": -0.64, "hydrogen_bonds_accepted": 2, "angle_from_the_leaving_atom": 78}, {"atoms": "Sn6–O11", "group": "OH", "length_ang": 1.999, "bond_order": 0.66, "charge": -0.95, "hydrogen_bonds_accepted": 0, "angle_from_the_leaving_atom": 141}], "other_changing_bonds": [{"atoms": "O4–H16", "length_ang": 1.195, "bond_order": 0.43}, {"atoms": "F10–H16", "length_ang": 1.15, "bond_order": 0.39}]}, {"point": "intermediate 2", "what": "an intermediate with the bond whole, and a new group other than water on the metal", "molecules": "Sn₂H₁₀O₈F₃⁻", "free_energy_at_25_C_kJ_per_mol": {"ωB97M-V": -147.3, "PBE0-D3(BJ)": -123.3, "r²SCAN-D4": -158.5, "LC-ωPBE-D3(BJ)": -137.3, "ωB97M-V in C-PCM": -175.4}, "energy_without_thermal_terms_by_ωB97M-V_kJ_per_mol": -234.4, "centre": "Sn6", "centre's_charge": 2.04, "centre's_neighbours": [{"atoms": "Sn6–O5", "group": "O(Sn), which leaves", "length_ang": 2.0, "bond_order": 0.63, "charge": -1.08, "hydrogen_bonds_accepted": 0}, {"atoms": "Sn6–O7", "group": "OH", "length_ang": 2.061, "bond_order": 0.51, "charge": -0.9, "hydrogen_bonds_accepted": 1, "angle_from_the_leaving_atom": 92}, {"atoms": "Sn6–F8", "group": "F", "length_ang": 2.012, "bond_order": 0.46, "charge": -0.69, "hydrogen_bonds_accepted": 0, "angle_from_the_leaving_atom": 94}, {"atoms": "Sn6–F9", "group": "F", "length_ang": 2.018, "bond_order": 0.45, "charge": -0.69, "hydrogen_bonds_accepted": 0, "angle_from_the_leaving_atom": 176}, {"atoms": "Sn6–F10", "group": "F", "length_ang": 2.018, "bond_order": 0.46, "charge": -0.69, "hydrogen_bonds_accepted": 0, "angle_from_the_leaving_atom": 92}, {"atoms": "Sn6–O11", "group": "OH₂", "length_ang": 2.215, "bond_order": 0.32, "charge": -0.75, "hydrogen_bonds_accepted": 0, "angle_from_the_leaving_atom": 92}]}, {"point": "saddle 4", "what": "Between the two ends of its descents, H23 moves from O13 to O5.", "unstable_mode_per_cm": "1272i", "that_mode_mostly_changes": ["O5–H23", "O13–H23"], "free_energy_at_25_C_kJ_per_mol": {"ωB97M-V": -115.2, "PBE0-D3(BJ)": -100.0, "r²SCAN-D4": -137.2, "LC-ωPBE-D3(BJ)": -109.6, "ωB97M-V in C-PCM": -148.9}, "energy_without_thermal_terms_by_ωB97M-V_kJ_per_mol": -196.2, "centre": "Sn6", "centre's_charge": 2.06, "centre's_neighbours": [{"atoms": "Sn6–O5", "group": "O(Sn), which leaves", "length_ang": 2.026, "bond_order": 0.55, "charge": -0.98, "hydrogen_bonds_accepted": 1}, {"atoms": "Sn6–O7", "group": "OH", "length_ang": 2.054, "bond_order": 0.52, "charge": -0.9, "hydrogen_bonds_accepted": 1, "angle_from_the_leaving_atom": 90}, {"atoms": "Sn6–F8", "group": "F", "length_ang": 2.01, "bond_order": 0.47, "charge": -0.68, "hydrogen_bonds_accepted": 0, "angle_from_the_leaving_atom": 175}, {"atoms": "Sn6–F9", "group": "F", "length_ang": 2.01, "bond_order": 0.47, "charge": -0.68, "hydrogen_bonds_accepted": 0, "angle_from_the_leaving_atom": 91}, {"atoms": "Sn6–F10", "group": "F", "length_ang": 2.006, "bond_order": 0.47, "charge": -0.68, "hydrogen_bonds_accepted": 0, "angle_from_the_leaving_atom": 93}, {"atoms": "Sn6–O11", "group": "OH₂", "length_ang": 2.201, "bond_order": 0.33, "charge": -0.74, "hydrogen_bonds_accepted": 0, "angle_from_the_leaving_atom": 90}], "other_changing_bonds": [{"atoms": "O5–H23", "length_ang": 1.236, "bond_order": 0.4}, {"atoms": "O13–H23", "length_ang": 1.216, "bond_order": 0.43}]}, "intermediate 1", "saddle 2", "the products' complex"], "barrier_at_25_C_kJ_per_mol": {"ωB97M-V": 68.5, "PBE0-D3(BJ)": 65.0, "r²SCAN-D4": 71.0, "LC-ωPBE-D3(BJ)": 71.1, "ωB97M-V in C-PCM": 71.6}}, "net_reaction": {"about": "That bond's reaction with the neutral reagent, between separate molecules in the continuum with no explicit water, each at 1 mol/L but for water, which is pure. Against eight measured equilibria, ωB97M-V's net reactions are 28 kJ/mol (109%) too favourable for the four in which HF replaces a borate's OH, and 6 (47%) off on average for the rest. Against the NBS tables (Wagman et al., J. Phys. Chem. Ref. Data 11, Suppl. 2, 1982), ωB97M-V in SMD hydrates a lone HF 14 kJ/mol (43%) too weakly, and a water 4 kJ/mol (16%) too strongly, which by itself makes the side with HF too high.", "smiles": "F + [OH][Sn]([OH])([OH])[O][Sn]([OH])([F])[F] >> [OH][Sn]([F])([F])[F] + [OH][Sn]([OH])([OH])[OH]", "free_energy_at_25_C_kJ_per_mol": {"ωB97M-V": -24.2, "PBE0-D3(BJ)": -22.0, "r²SCAN-D4": -25.1, "LC-ωPBE-D3(BJ)": -25.0, "CCSD(T)": -17.5, "ωB97M-V in C-PCM": -16.4}, "energy_without_thermal_terms_by_ωB97M-V_kJ_per_mol": 0.2}, "other_saddles_or_held_points": {"about": "These are the structures' own B3LYP-D4 energies, with no thermal terms, above the reactants' complex. None is on the paths above.", "list": [{"between": ["intermediate 1", "an intermediate with the bond whole, and a new group other than water on the metal"], "is_a_saddle": true, "energy_kJ_per_mol": 30.4, "changing_bonds_ang": ["Sn–O 2.38", "O–H 1.22", "O–H 1.21"]}, {"between": ["the products' complex", "an intermediate with the bond whole, and a new group other than water on the metal"], "is_a_saddle": true, "energy_kJ_per_mol": 44.8, "changing_bonds_ang": ["O–Sn 3.27"]}]}, "starts_in_the_search": 11796, "doubts": ["Some of these results are doubtful; see the notes after them."], "series": ["M(OH)F₂–OM(OH)₃, in which what changes is the element M", "Sn(OH)F₂–OSn(OH)₃ with each etchant"], "structures_ang": {"the separate cluster": ["O -2.413 0.898 -1.633", "Sn -1.031 -0.276 -0.866", "O -1.092 -1.823 -2.082", "O -1.227 -0.654 1.080", "O 0.736 0.644 -0.894", "Sn 1.937 0.837 0.630", "O 1.206 0.173 2.323", "F 3.650 0.002 0.233", "F 2.520 2.685 0.798", "H -2.528 1.710 -1.109", "H -0.416 -2.485 -1.855", "H -1.660 -1.507 1.259", "H 0.316 -0.203 2.116"], "the reactants' complex": ["O -0.869 3.340 -0.213", "Sn -0.932 1.470 -0.903", "O 0.688 0.716 -1.847", "O -2.201 0.110 -0.116", "O 0.195 1.016 0.875", "Sn 1.049 -0.744 1.624", "O -0.763 -1.750 1.053", "F 0.196 -0.433 3.407", "F 1.724 -2.542 2.179", "F 0.099 -3.136 -0.789", "O 1.647 -1.243 -0.393", "O 2.745 0.260 2.002", "O -2.025 1.948 -2.544", "H -1.339 3.940 -0.815", "H 0.531 0.594 -2.798", "H -2.910 -0.129 -0.736", "H -1.419 -1.104 0.640", "H 1.100 -2.070 -0.675", "H 0.523 1.810 1.328", "H 3.361 -0.283 2.520", "H -0.519 -2.413 0.292", "H 1.364 -0.512 -1.028", "H -2.244 1.156 -3.062"], "saddle 1": ["O -0.665 -1.218 1.507", "Sn -1.597 0.000 -0.122", "O -2.263 1.171 -1.647", "O -3.045 -1.418 -0.255", "O 0.156 1.268 0.150", "Sn 2.209 0.840 0.191", "O 1.813 -0.424 1.693", "F 4.167 0.421 0.281", "F 2.541 2.653 0.903", "F 1.621 -2.369 -0.845", "O -0.385 -1.154 -1.345", "O 2.318 0.740 -1.786", "O -2.409 1.032 1.438", "H -0.734 -2.174 1.347", "H -1.667 1.925 -1.778", "H -3.770 -1.208 0.354", "H 2.544 -1.038 1.872", "H 0.761 -1.839 -1.043", "H -0.076 1.989 0.762", "H 1.431 0.828 -2.174", "H 0.316 -1.015 1.635", "H -0.311 -0.765 -2.230", "H -2.956 1.754 1.091"], "intermediate 1": ["O 0.436 1.272 -1.389", "Sn 1.031 -0.817 -0.970", "O 1.356 -2.702 -0.309", "O 1.749 -0.011 0.939", "O -0.830 -0.876 0.043", "Sn -1.914 0.396 1.377", "O -0.175 0.676 2.434", "F -2.373 -1.242 2.452", "F -3.018 1.520 2.629", "F -3.539 0.058 0.239", "O -1.370 2.014 0.233", "O 2.897 -0.338 -1.607", "O 0.183 -1.371 -2.727", "H 1.184 1.891 -1.357", "H 2.229 -3.013 -0.597", "H 2.361 0.737 0.835", "H -0.165 0.144 3.246", "H 2.961 -0.471 -2.566", "H -1.389 -1.581 -0.321", "H -2.130 2.387 -0.241", "H 1.006 0.291 1.598", "H -0.297 1.640 -0.758", "H -0.193 -0.602 -3.184"], "saddle 2": ["O 2.302 2.379 -0.614", "Sn 0.420 1.632 -0.400", "O 1.071 0.675 1.525", "O -1.565 0.835 0.288", "O 0.831 -0.235 -1.107", "Sn -0.317 -2.888 0.484", "O 1.510 -2.675 -0.235", "F -0.923 -4.174 -0.939", "F 0.052 -1.647 2.069", "F -0.453 -4.348 1.802", "O -1.943 -1.756 0.201", "O -0.172 3.205 0.738", "O -0.447 2.190 -2.159", "H 2.842 1.787 -1.161", "H 0.917 1.255 2.290", "H -1.710 -0.160 0.206", "H 1.505 -1.747 -0.587", "H 0.482 3.918 0.673", "H 0.407 -0.370 -1.968", "H 0.665 -0.207 1.753", "H -2.313 1.263 -0.161", "H -2.452 -2.056 -0.571", "H -0.708 3.123 -2.125"], "the products' complex": ["O 1.548 2.987 -1.371", "Sn -0.046 1.777 -1.029", "O -1.653 0.318 -0.816", "O 0.929 0.170 -1.750", "O -0.123 1.911 0.974", "Sn 0.318 -2.129 1.611", "O -1.489 -1.257 1.134", "F 2.056 -3.083 1.957", "F -0.227 -2.437 3.527", "F -0.458 -3.919 1.098", "O 0.932 -2.091 -0.510", "O 1.247 -0.377 1.906", "O -1.413 2.737 -2.128", "H 1.332 3.917 -1.192", "H -1.582 -0.342 -0.006", "H 1.840 0.399 -2.000", "H -2.182 -1.930 1.043", "H 0.440 -2.713 -1.072", "H 0.478 2.610 1.282", "H 0.698 0.387 1.624", "H -2.537 0.719 -0.776", "H 0.916 -1.188 -0.983", "H -1.022 3.534 -2.523"], "saddle 3": ["O 3.085 0.304 -1.239", "Sn 1.479 -0.056 -0.079", "O 1.778 -2.243 -0.642", "O 1.025 1.974 0.266", "O -0.237 -0.744 0.670", "Sn -2.145 -0.254 0.603", "O -3.276 -1.833 0.108", "F -2.313 -0.625 2.596", "F -1.986 0.115 -1.450", "F -0.916 2.232 1.556", "O -3.333 1.348 0.723", "O 0.465 0.046 -2.059", "O 2.562 -0.305 1.609", "H 3.874 0.413 -0.686", "H 2.137 -2.396 -1.533", "H 0.033 2.137 0.913", "H 0.969 2.514 -0.539", "H 0.734 0.794 -2.619", "H -0.532 0.104 -1.935", "H -2.755 2.057 1.063", "H -3.588 -2.285 0.908", "H 0.955 -2.760 -0.587", "H 1.983 -0.538 2.352"], "intermediate 2": ["O 1.213 -1.330 -0.697", "Sn 1.075 0.190 0.948", "O 1.114 1.295 2.653", "O 0.902 -1.722 2.235", "O -0.907 -0.002 0.860", "Sn -2.188 0.040 -0.676", "O -1.136 -1.420 -1.681", "F -3.453 -1.271 0.178", "F -3.422 0.194 -2.265", "F -3.212 1.582 0.128", "O -0.995 1.564 -1.753", "O 3.062 -0.192 1.022", "O 1.162 1.725 -0.440", "H 1.889 -1.120 -1.363", "H 0.217 1.585 2.881", "H 0.063 -2.193 2.088", "H -1.249 -1.362 -2.642", "H 3.480 0.377 1.686", "H -1.428 2.432 -1.806", "H -0.084 1.705 -1.280", "H 1.605 -2.376 2.079", "H 0.315 -1.406 -1.190", "H 1.977 1.703 -0.965"], "saddle 4": ["O 0.816 1.176 -1.612", "Sn 0.057 -0.720 -1.406", "O 1.704 -1.757 -1.971", "O -1.848 0.269 -0.839", "O 0.536 -0.774 0.645", "Sn 0.375 0.593 2.132", "O -1.569 0.975 1.591", "F 0.286 2.055 3.508", "F 2.321 0.393 2.591", "F -0.130 -0.788 3.496", "O 0.998 2.171 0.729", "O -0.908 -1.001 -3.153", "O -0.839 -2.409 -0.274", "H 0.958 1.845 -0.249", "H 2.307 -1.870 -1.219", "H -2.626 -0.306 -0.924", "H -1.859 1.868 1.836", "H -0.351 -1.516 -3.758", "H 1.896 2.511 0.882", "H -0.406 -3.260 -0.454", "H -1.820 0.594 0.139", "H 0.286 1.720 -2.216", "H -0.184 -1.771 0.526"]}, "notes_on_the_results": {"doubts": ["For saddle 1: the surface is so flat that the vibrations don't confirm it as a saddle."]}, "run_times": ["search by a learned potential (OrbMol-v2) plus a model of solvation, 6 runs (10 to 23 atoms): 67 to 1,617 s each on 16 vCPUs (AMD EPYC, Intel Xeon).", "convergence of saddles, with the descents to their ends, by B3LYP-D4 in C-PCM water, in PySCF, 9 runs (23 atoms): 444 to 903 s each on 8 vCPUs (AMD EPYC, Intel Xeon).", "relaxation of the lowest candidates by B3LYP-D4 in C-PCM water, in PySCF, 5 runs (13 to 23 atoms): 306 to 722 s each on 8 vCPUs (AMD EPYC, Intel Xeon).", "vibrations by B3LYP-D4 in C-PCM water, in PySCF, 11 runs (13 to 23 atoms): 202 to 1,403 s each on 16 vCPUs (AMD EPYC, Intel Xeon).", "def2-TZVPD single points in PySCF, in four functionals in SMD water, and in ωB97M-V also in C-PCM and a vacuum, 12 runs (23 atoms): 575 to 952 s each on 8 vCPUs (AMD EPYC, Intel Xeon).", "relaxation of the lowest candidates by B3LYP-D4 in C-PCM water, in PySCF, 4 runs (2 to 10 atoms): 12 to 149 s each on 4 vCPUs (AMD EPYC, Intel Xeon).", "vibrations by B3LYP-D4 in C-PCM water, in PySCF, 4 runs (2 to 10 atoms): 7 to 149 s each on 4 vCPUs (AMD EPYC, Intel Xeon).", "search by a learned potential (OrbMol-v2) plus a model of solvation, 3 runs (2 to 9 atoms): 11 to 143 s each on 4 vCPUs (AMD EPYC).", "def2-TZVPD single points in PySCF, in four functionals in SMD water, and in ωB97M-V also in C-PCM and a vacuum, 5 runs (2 to 13 atoms): 11 to 385 s each on 4 vCPUs (AMD EPYC, Intel Xeon)."]}